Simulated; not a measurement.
{"formula": "Au6In", "space_group": "P4/mmm", "property": "plasma frequency and Fermi velocity", "method": {"name": "r²SCAN", "program": "The DFT code and BoltzTraP2 26.3.1", "known_error": "In our tests on 28 metals, its plasma frequencies missed the measured ones by 13% in the median and were mostly too high, most of all in the magnets Fe and FeSn, at 1.7 and 2.6 times the measured."}, "notes": ["BoltzTraP2 interpolated the bands from 918 irreducible k-points. The sums over the Fermi surface are at 300 K, without spin–orbit coupling. The plasma frequency is Drude's, unscreened. All electrons are taken to have one mean free path λ, which isn't calculated. Correlations that make electrons heavier are left out."], "structure": {"cell": {"a": 4.046, "c": 8.285}, "sites": [["Au", "1a", 0, 0, 0], ["Au", "1d", 0.5, 0.5, 0.5], ["Au", "4i", 0, 0.5, 0.2351], ["In", "1b", 0, 0, 0.5]], "relaxed_in": "r²SCAN", "starting_structure": "a calculated one from the Alexandria database"}, "values": {"plasma_frequency_eV": 6.37, "rms_fermi_velocity_1e5_m_per_s": 10.0, "resistivity_times_mean_free_path_1e-16_ohm_m2": 13.0, "lowest_plasma_frequency_eV": 6.25, "highest_plasma_frequency_eV": 6.61, "resistivity_times_mean_free_path_along_best_axis_1e-16_ohm_m2": 11.7, "resistivity_times_mean_free_path_along_worst_axis_1e-16_ohm_m2": 13.7}, "ground_state": {"method": "r²SCAN", "program": "dft", "energy_above_hull_meV_per_atom": 70, "magnetic_order": "none"}, "notes_on_the_results": {"notes": ["The plasma frequency is 6.25 eV in the ab plane and 6.61 along c, with a root mean square of 6.37. On their own k-mesh, these sums have 0.30 states per eV and atom at the Fermi level.", "The resistivity times λ is 13.7 × 10⁻¹⁶ Ω m² in the ab plane and 11.7 along c, with a harmonic mean of 13.0."]}, "run_times": {"this_property": ["r²SCAN single point with band energies, 2 runs (7 atoms, 384 k-points): 17 s (bands at 65 k-points) and 20 s (bands at 160 k-points) on 4 vCPUs (Intel Xeon).", "r²SCAN single point with band energies, 5 runs (7 atoms, 384 k-points): from 6 s (bands at 369 k-points) to 18 s (bands at 320 k-points) on 16 vCPUs, summing to 60 s.", "BoltzTraP2, band interpolation and Boltzmann transport, 4 runs (7 atoms, 5 bands): from 17 s (65 irreducible k-points) to 21 s (918 irreducible k-points) on 4 vCPUs (AMD EPYC), summing to 72 s.", "Together these used 23 vCPU-minutes."]}}